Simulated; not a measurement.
{"formula": "CdZnSe2", "space_group": "P3m1", "property": "second-order optical susceptibility", "method": {"name": "r²SCAN perturbation theory to third order, for the electrons at low frequency with the ions held, on the structure from r²SCAN+rVV10", "program": "The DFT code, with our own scripts for the figures over directions", "known_error": "In our tests on CdTe, ZnGeP₂, GaAs and ZnO, whose gaps in r²SCAN are under 1.5 eV, the largest entries were 1.2, 1.2, 1.35 and 3.2 times those measured with infrared light (ZnO's by Zu et al., arXiv:2304.14532), and a smaller entry was far rougher."}, "notes": ["The response has local fields but no excitons, and keeps r²SCAN's own gap, which is about 1.3 eV on its k-mesh, though a mesh can miss the band edges.", "d is half of χ⁽²⁾, in Voigt's notation with x along a and z along c. Symmetry, and Kleinman's at low frequency, gives the entries that aren't listed, and all change sign in the inverted crystal.", "A powder's d is Kurtz and Perry's root mean square over orientations, which ignores phase matching. The largest d is a size, without its sign.", "Miller's ratio is the powder's d over the cube of the mean linear susceptibility.", "The remaining notes are on the crystal's structure and ground state.", "The gap in r²SCAN+rVV10 is typically 20 to 30% too narrow, by our tests."], "values": {"powder_d_pm_per_V": 15.4, "largest_d_with_pump_and_harmonic_polarised_alike_pm_per_V": 37.0, "light_polarised_for_that_d": "along c", "d_pm_per_V": {"d33": 37.0, "d31": -7.96, "d22": -1.18}, "refractive_indices_for_light_polarised": {"across c": 2.516, "along c": 2.56}, "miller_ratio_pm_per_V": 0.097}, "structure": {"cell": {"a": 4.13, "c": 6.857}, "sites": [["Cd", "1a", 0, 0, 0], ["Zn", "1b", "1/3", "2/3", 0.492], ["Se", "1a", 0, 0, 0.3836], ["Se", "1b", "1/3", "2/3", 0.8476]], "relaxed_in": "r²SCAN+rVV10", "starting_structure": "a calculated one from the Open Quantum Materials Database"}, "ground_state": {"method": "r²SCAN+rVV10", "program": "dft", "energy_above_hull_meV_per_atom": 29, "magnetic_order": "none"}, "notes_on_the_results": {"notes": ["The remaining notes are on the crystal's structure and ground state.", "Another structure of this formula, one built by analogy in space group I-42d, lies 25 meV per atom below the crystal."]}, "run_times": {"this_property": ["r²SCAN DFPT Raman tensors and χ⁽²⁾ with their ground state (4 atoms, 144 k-points, 847-point k-mesh for the density and further k-points of its own for the field's response): 3.3 min on 16 vCPUs (AMD EPYC)."]}}